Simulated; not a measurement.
{"formula": "Ca2FePdO6", "space_group": "C2/m", "property": "band gap", "method": {"name": "HSE06, without phonons or spin–orbit coupling", "program": "dft", "known_error": "In our tests on 44 magnetic insulators of 3d metals, HSE06 missed the measured gap, mostly an edge of absorption, by 0.7 eV on average, and was usually too wide."}, "notes": ["Whether the gap is direct is judged in the zone of the magnetic cell, which is twice as large as the crystal's primitive cell and folds its bands.", "HSE06 can hold up moments and open a false gap in a compound that is really a metal, as many with one d electron or a mixed valence are.", "The remaining notes are on the crystal's structure and ground state.", "r²SCAN+U can choose the wrong magnetic order, or give one to a crystal that really has none."], "caution": "The crystal's structure or ground state is in some doubt; see the notes after the results.", "structure": {"cell": {"a": 9.361, "b": 5.372, "c": 5.467, "beta": 125.19}, "sites": [["Ca", "4i", 0.2508, 0, 0.7645], ["Fe", "2a", 0, 0, 0], ["Pd", "2d", 0, 0.5, 0.5], ["O", "4i", 0.247, 0, 0.3417], ["O", "8j", 0.0557, 0.2478, 0.8105]], "relaxed_in": "r²SCAN+U (U = 2.5 eV on Fe)", "starting_structure": "a calculated one from the Alexandria database"}, "values": {"band_gap_eV": 0.13, "gap_type": "indirect", "least_direct_gap_eV": 0.41, "sizes_of_the_largest_moments_within_atomic_spheres_μB": {"Fe": 3.53}}, "ground_state": {"method": "r²SCAN+U", "program": "dft", "energy_above_hull_meV_per_atom": 63, "band_gap_eV": 0.0, "magnetic_order": "antiferromagnetic", "kind_of_order_is_decided_in_this_method": false}, "notes_on_the_results": {"notes": ["The remaining notes are on the crystal's structure and ground state.", "The crystal's relaxation began in space group R-3 with 10 atoms in the primitive cell, and didn't keep that symmetry.", "Another structure of this formula, one from Alexandria in space group P2_1/c, lies 20 meV per atom below the crystal.", "The magnetic order is undecided, since the states that were compared may fill their orbitals differently.", "Against the structure on which the magnetic orders were first compared, the lowest one's relaxation strains the crystal by up to 2.7% and shifts atoms by up to 0.34 Å.", "The crystal comes out as a metal with its U, which suits insulators: a U favours moments, and an order of charges or orbitals that would open a gap can be missed."]}, "run_times": {"this_property": ["HSE06 single point with band energies, 5 runs (20 atoms, 75 k-points, spin-polarised): from 2.0 min (bands at 14 k-points) to 2.5 min (bands at 15 k-points) on 16 vCPUs (AMD EPYC), summing to 11 min.", "PBEsol+U single point, 2 runs (20 atoms, 12 k-points, spin-polarised): 10 s each on 4 vCPUs (AMD EPYC).", "PBEsol+U search for the lowest filling of the orbitals (20 atoms, 12 k-points, spin-polarised, light settings): 8 s on 4 vCPUs (AMD EPYC).", "Together these used 3.0 vCPU-hours."]}}